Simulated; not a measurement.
{"formula": "CoSbF5", "space_group": "C2/c", "property": "effective masses", "method": {"name": "r²SCAN+U without spin–orbit coupling or phonons, as the bare bands' conductivity masses, averaged over each edge's carriers at 300 K", "program": "The DFT code and BoltzTraP2 26.3.1"}, "notes": ["A carrier's mass is the harmonic mean over directions.", "The distance to the next band is the least at one k-point, among the states within 0.1 eV of the edge.", "Spin–orbit coupling on its heavy atoms can change the masses markedly.", "The moments are held in their order, which a real crystal may have lost at 300 K. Another order, even of nearly the same energy, can halve or double a heavy mass.", "These masses can depend strongly on the U, and with the same U two codes differed by a quarter in one of our tests. Real carriers in such a crystal may hop as small polarons, which are left out.", "Coordinates of k are in the reciprocal axes of the conventional cell.", "The remaining notes are on the crystal's structure and ground state.", "In our tests on five chlorides and bromides, the gap in r²SCAN with a U was up to 1.5 eV too narrow. We have tested no fluoride, whose gap may be several eV too narrow.", "r²SCAN+U can choose the wrong magnetic order, or give one to a crystal that really has none."], "caution": "Some of these results are doubtful; see the notes after them.", "values": {"electron_mass_mₑ": 6.9, "electron_masses_by_direction_mₑ": {"at 8° from [10−1]": 4.8, "at 12° from [101]": 7.9, "along b": 10}, "electron_density_of_states_mass_mₑ": 4.2, "effective_density_of_conduction_states_at_300_K_per_cm3": 2.1e+20, "conduction_bottom_at": "zone-boundary point k = (0.5, 0.5, 0)", "distance_to_the_next_conduction_band_of_its_spin_eV": 0.05, "hole_mass_mₑ": 17, "hole_masses_by_direction_mₑ": {"at 7° from c": 9.0, "at 7° from the normal to the bc plane": 26, "along b": 40}, "hole_density_of_states_mass_mₑ": 14, "effective_density_of_valence_states_at_300_K_per_cm3": 1.3e+21, "valence_top_at": "zone-boundary point k = (0.5, 0.5, 0)", "distance_to_the_next_valence_band_of_its_spin_eV": 0.09}, "structure": {"cell": {"a": 6.971, "b": 7.317, "c": 7.425, "beta": 98.25}, "sites": [["Co", "4a", 0, 0, 0], ["Sb", "4e", 0, 0.455, 0.25], ["F", "4e", 0, 0.9097, 0.25], ["F", "8f", 0.1166, 0.25, 0.1313], ["F", "8f", 0.2137, 0.4264, 0.4847]], "relaxed_in": "r²SCAN+U (U = 2.3 eV on Co)", "starting_structure": "a calculated one from the Alexandria database"}, "ground_state": {"method": "r²SCAN+U", "program": "dft", "energy_above_hull_meV_per_atom": 68, "magnetic_order": "antiferromagnetic"}, "notes_on_the_results": {"on_the_method": {"known_error": "We have no test on magnets or on bands as narrow as its electrons' and holes', whose masses depend strongly on the functional and the U, and whose real carriers often hop as small polarons."}}, "run_times": {"this_property": ["r²SCAN+U single point with band energies, 5 runs (14 atoms, 225 k-points, spin-polarised): from 25 s (bands at 148 k-points) to 60 s (bands at 320 k-points) on 16 vCPUs (AMD EPYC), summing to 3.5 min.", "BoltzTraP2, band interpolation and Boltzmann transport (14 atoms, 8 bands, 684 irreducible k-points): 15 s on 4 vCPUs (AMD EPYC).", "Together these used 57 vCPU-minutes."]}}